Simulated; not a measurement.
{"formula": "RbTaMoO6", "space_group": "Imma", "property": "electric field gradients and quadrupole couplings", "method": {"name": "r²SCAN", "program": "dft", "known_error": "In our tests on 74 crystals, 83 quadrupole couplings of various elements lay typically 10% from the measured ones, and within 25% four times in five, though small ones can be far off."}, "notes": ["The gradients are for atoms at rest. Vzz is the tensor's principal value of largest size. A coupling is the size of eQVzz/h, for the isotope's tabulated quadrupole moment Q (Stone, IAEA, INDC(NDS)-0833, 2021). A site's number counts its element's sites in the structure's order.", "Spin–orbit coupling is left out, which can move the gradients at and beside Ta. In our tests it moved some heavy elements' by next to nothing, and Bi's in Bi₂Se₃ by over half.", "The remaining notes are on the crystal's structure and ground state.", "The gap in r²SCAN is typically 20 to 30% too narrow, by our tests."], "caution": "Some of these results are doubtful; see the notes after them.", "values": {"sites": {"Rb": {"Vzz_1e21_V_per_m2": -0.25, "asymmetry": 0.84, "Vzz_axis": "along c (towards a neighbouring O)", "isotope": "87Rb", "quadrupole_coupling_size_MHz": 0.802, "highest_NQR_line_MHz": 0.446}, "Ta": {"Vzz_1e21_V_per_m2": -13.2, "asymmetry": 0.55, "isotope": "181Ta", "quadrupole_coupling_size_MHz": 1013, "highest_NQR_line_MHz": 210}, "Mo": {"Vzz_1e21_V_per_m2": 5.43, "asymmetry": 0.45, "isotope": "95Mo", "quadrupole_coupling_size_MHz": 2.89, "highest_NQR_line_MHz": 0.836}, "O1": {"Vzz_1e21_V_per_m2": 2.53, "asymmetry": 0.1, "isotope": "17O", "quadrupole_coupling_size_MHz": 1.57, "highest_NQR_line_MHz": 0.469}, "O2": {"Vzz_1e21_V_per_m2": -0.39, "asymmetry": 0.39, "isotope": "17O", "quadrupole_coupling_size_MHz": 0.241, "highest_NQR_line_MHz": 0.07}, "O3": {"Vzz_1e21_V_per_m2": -1.75, "asymmetry": 0.47, "isotope": "17O", "quadrupole_coupling_size_MHz": 1.08, "highest_NQR_line_MHz": 0.313}}}, "structure": {"cell": {"a": 7.284, "b": 7.346, "c": 10.365}, "sites": [["Rb", "4e", 0, 0.25, 0.6336], ["Ta", "4a", 0, 0, 0], ["Mo", "4c", 0.25, 0.25, 0.25], ["O", "4e", 0, 0.25, 0.3071], ["O", "4e", 0, 0.25, 0.9344], ["O", "16j", 0.1902, 0.0679, 0.1276]], "relaxed_in": "r²SCAN", "starting_structure": "a calculated one from the Alexandria database"}, "ground_state": {"method": "r²SCAN", "program": "dft", "energy_above_hull_meV_per_atom": 31, "magnetic_order": "none"}, "notes_on_the_results": {"notes": ["Where the asymmetry is near 1, Vzz's sign and axis say little.", "The remaining notes are on the crystal's structure and ground state.", "The crystal lies 31 meV per atom above another structure of this formula, one from our own calculations in space group Ima2."]}, "run_times": {"this_property": ["r²SCAN single point with electric field gradients (18 atoms, 5×5×5 k-mesh): 17 s on 4 vCPUs (Intel Xeon)."]}}